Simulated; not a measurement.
{"formula": "Ni3Pd", "space_group": "Pm-3m", "property": "surface energy and work function", "of": {"face": "(1 1 0)", "terminations": ["NiPd, with 2 Ni at 1.28 Å beneath it as cut", "2 Ni, with NiPd at 1.27 Å beneath it as cut"]}, "method": {"name": "r²SCAN on a slab", "program": "dft", "known_error": "In our r²SCAN tests on four faces of Fe and Ni, work functions were 0.25 to 1.0 eV too low, and Fe's mean surface energy matched measurement; other magnets' are untested."}, "notes": ["The slab was started in the crystal's magnetic order, and no other was tried at the face.", "The surface stress is rough: in our test on one face of a metal, it went from 0.8 to 1.9 N/m with the mesh and the thickness.", "The moments are sizes, for each element's outermost atoms, however deep those lie. Each is within a sphere whose radius is about 0.4 of its atom's shortest bond, so a change in that bond at the face changes the value by that alone.", "The cut breaks 32.6 Ni–Ni (2.55 Å) and 32.6 Ni–Pd (2.55 Å) bonds per nm², for the two new faces together.", "The slab's two sides differ, so its energy and stress are their means, and any pair of numbers is in the order of the terminations.", "The slab is bare and stoichiometric. A learned potential (PET-OMat) chose its cut and starting positions, from which r²SCAN relaxed it, with its middle held. A reconstruction may have been missed, and no other thickness was tried.", "The remaining notes are on the crystal's structure and ground state.", "r²SCAN can give a metal moments that are too large, or that the real one lacks, and can choose the wrong order."], "structure": {"cell": {"a": 3.608}, "sites": [["Ni", "3c", 0, 0.5, 0.5], ["Pd", "1a", 0, 0, 0]], "relaxed_in": "r²SCAN", "starting_structure": "a calculated one from the Alexandria database", "slab": {"atoms": 20, "thickness_A": 12.8, "surface_cell": {"a": 3.61, "b": 5.1, "gamma": 90.0}}}, "values": {"mean_surface_energy_J_per_m2": 2.14, "work_function_eV": [4.36, 4.37], "mean_tensile_surface_stress_averaged_over_directions_N_per_m": 1.5, "outer_atoms_move_out_from_slab_middle_A": [{"Ni": -0.11, "Pd": 0.02}, {"Ni": -0.16}], "moment_within_spheres_of_topmost_atoms_μB": [{"Ni": 1.05, "Pd": 0.28}, {"Ni": 0.99, "Pd": 0.24}], "their_moment_within_spheres_in_the_crystal_μB": [{"Ni": 0.88, "Pd": 0.31}, {"Ni": 0.88, "Pd": 0.31}]}, "ground_state": {"method": "r²SCAN", "program": "dft", "energy_above_hull_meV_per_atom": 44, "magnetic_order": "ferromagnetic"}, "notes_on_the_results": {"notes": ["Another cut of this face gives 2.11 J/m²."]}, "run_times": {"this_property": ["The learned potential PET-OMat, first guess at the structure, which DFT may not use (4 atoms): 13 s on 4 vCPUs (AMD EPYC).", "The learned potential PET-OMat, screening and relaxations of candidate slabs, 3 runs (at most 96 atoms): from 30 s (1 face) to 96 s (8 faces) on 16 vCPUs (AMD EPYC), summing to 2.7 min.", "r²SCAN relaxation in a fixed cell, 4 runs (spin-polarised, cell with vacuum): from 19 s (12 atoms, 100 k-points, 4 steps) to 2.3 min (40 atoms, 40 k-points, 6 steps) on 16 vCPUs (AMD EPYC), summing to 4.0 min.", "r²SCAN single point, 5 runs (spin-polarised): from 32 s (20 atoms, 121 k-points, cell with vacuum) to 3.0 min (40 atoms, 88 k-points, cell with vacuum) on 16 vCPUs (AMD EPYC), summing to 6.6 min.", "r²SCAN single point, 3 runs (4 atoms, spin-polarised): from 21 s (4,050 k-points) to 72 s (4,290 k-points) on 4 vCPUs (AMD EPYC), summing to 2.5 min.", "Together these used 3.7 vCPU-hours.", "These runs were for 4 cuts of its faces together."]}}